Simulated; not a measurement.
{"formula": "BaSbO2I", "space_group": "Cmcm", "property": "band gap", "method": {"name": "HSE06, without phonons or spin–orbit coupling, but for the values that name the coupling", "program": "dft", "known_error": "In our tests on 31 oxides and halides of Zn, Cd, Ga, In, Ge, Sn or Sb, HSE06's gap was nearly always narrower than the measured one, by 0.55 eV on average."}, "notes": ["HSE06's band edges were sought on its k-mesh, at points where the ground state's bands lie at or near their edges, and where its own levels pointed to a narrower gap. So a place that symmetry doesn't fix is usually taken from those bands, and is only rough.", "The change that spin–orbit coupling makes to the gap is from HSE06 made self-consistent with it.", "Coordinates of k are in the reciprocal axes of the conventional cell."], "structure": {"cell": {"a": 6.032, "b": 14.195, "c": 5.642}, "sites": [["Ba", "4c", 0, 0.1075, 0.25], ["Sb", "4c", 0, 0.4369, 0.25], ["O", "8e", 0.2875, 0, 0], ["I", "4c", 0, 0.75, 0.25]], "relaxed_in": "r²SCAN+rVV10", "starting_structure": "a calculated one, made by putting other elements into a structure from the Materials Project or the Crystallography Open Database and relaxing it with the learned potential PET-OMat"}, "values": {"band_gap_eV": 3.58, "gap_type": "indirect", "valence_top_at": "near k = (0.53, 0, 0)", "conduction_bottom_at": "near k = (0.27, 0, 0)", "least_direct_gap_eV": 3.7, "least_direct_gap_at": "near k = (0.33, 0, 0)", "band_gap_with_spin_orbit_eV": 3.55, "least_direct_gap_with_spin_orbit_eV": 3.67}, "ground_state": {"method": "r²SCAN+rVV10", "program": "dft", "energy_above_hull_meV_per_atom": 0, "band_gap_eV": 2.96, "band_gap_with_spin_orbit_eV": 2.93, "magnetic_order": "none"}, "notes_on_the_results": {"notes": ["At their nearest, the two edges' k-points lie 0.27 Å⁻¹ apart."]}, "run_times": {"this_property": ["HSE06 single point with band energies, 2 runs (10 atoms, bands at 3 k-points): 9 s (3×3×3 k-mesh) and 17 s (36 k-points) on 16 vCPUs (AMD EPYC).", "HSE06+SOC single point with band energies (10 atoms, 3×3×3 k-mesh, bands at 3 k-points): 55 s on 16 vCPUs (AMD EPYC).", "Together these used 22 vCPU-minutes."]}}